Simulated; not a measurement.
{"material": "Pb(111) on Li₃PO₄(110) (lithiophosphate structure)", "family": "metal films on oxides and halides", "design": {"metal": "Pb(111)", "substrate": "Li3PO4(110)"}, "interface": "Pb(111) on Li₃PO₄(110) (lithiophosphate structure)", "metal_structure": "fcc", "model": "A clean film on a clean face, at 0 K. It is strained to a common cell with at least six of its atoms to a layer, and never to a smaller one or a multiple of that, even where the two lattices match, so it usually meets the face at many different sites. The work of adhesion is the work to part them, or twice the metal's surface energy if that is less. The contact angle follows from it by the Young–Dupré equation.", "method": "r²SCAN+rVV10 with PAW at 450 eV, in the DFT code. The learned potential PET-MAD searched for the face's reconstruction and the film's placing, and DFT relaxed the lowest that it found, with the ceramic's lower half held and the film's outer layers rigid. There is no dipole correction. Each material's crystal and surface energy, and an insulator's band edges, were calculated once beforehand, and aren't among this design's timed runs.", "check_against_measurements": {"summary": "The work of adhesion was compared with published wetting, mostly read at second hand (Harding 1970, Ogino 1973, Li 1992, Gladkikh 2015, and others). Nearly all is of liquid drops, whose works were divided by 0.78, the median ratio of the liquids' measured tensions to the calculated surface energies. On 46 pairs, changes were 0.73 J/m² off, against 0.84 for predicting none, but changes of substrate alone were no better than predicting none, and Fe, Co and Ni on silica came out about 1 J/m² too low. So the least change is supported only for a change of metal. A single contact angle, fitted to all pairs, does better, at 0.60. Pairs that reacted in the laboratory were left out, though some are allowed here, such as Ti on MgO. The angle was not scored, and the height and the barrier are unchecked. Three pairs that were found later, on Y₂O₃ and BaTiO₃, were missed by 0.4 to 0.6 J/m², and leave those figures nearly as they are. Only 16 of the listed crystals were compared, so the rest are unchecked, as are films of Sb, Bi and compounds.", "properties": {"work of adhesion": {"bar": "missed, with an error in a change of 0.73 J/m² where at most 0.45 was allowed, and 73% of signs right where 80% were needed", "least_change_taken_as_resolved": "0.8 J/m²"}}, "failed": {"a work of adhesion's change between two substrates": "an error in a change of 0.68 J/m², against a bar of 0.45 and 0.60 for predicting no change"}}, "work_of_adhesion_J_per_m2": 0.28, "work_to_part_J_per_m2": 0.28, "work_to_part_before_sides_relax_J_per_m2": 0.29, "work_to_part_by_PET_MAD_J_per_m2": 0.11, "given_back_as_sides_relax_J_per_m2": {"film": 0.01, "ceramic": 0.01}, "contact_angle_degrees": 114, "metal_surface_energy_J_per_m2": 0.47, "ceramic_surface_energy_mean_of_both_faces_J_per_m2": 0.68, "first_layer_above_highest_ceramic_atom_angstrom": 2.94, "first_layer_to_nearest_ceramic_atom": {"Pb–Li": {"least_angstrom": 3.42, "mean_angstrom": 3.64, "film_atoms": 7, "film_atoms_near_the_least": 5, "near_means_within_angstrom": 0.35}, "Pb–O": {"least_angstrom": 2.93, "mean_angstrom": 3.69, "film_atoms": 7, "film_atoms_near_the_least": 1, "near_means_within_angstrom": 0.35}, "Pb–P": {"least_angstrom": 4.11, "mean_angstrom": 4.65, "film_atoms": 7, "film_atoms_near_the_least": 1, "near_means_within_angstrom": 0.35}}, "in_the_top_angstrom_of_a_cell_of_the_bare_face": "3 Li and 3 O", "area_angstrom2": 76.8, "film_principal_strains": [0.0389, -0.006], "angle_as_laid_between_film_shortest_in_plane_bond_and_face_shortest_repeat_degrees": 18.3, "k_mesh": [3, 3, 1], "electron_barrier_with_HSE06_edges_eV": 4.64, "ceramic_HSE06_gap_on_its_mesh_eV": 8.09, "barrier_range_over_the_middle_atoms_eV": 0.12, "barrier_definition": "The bulk's HSE06 conduction edge, lined up on the electrostatic potential at the slab's middle atoms, less the slab's r²SCAN+rVV10 Fermi level. The range is the span of those atoms' line-ups. That span is between single sites of a thin, relaxed slab, and isn't the mean's error. In 173 test designs the innermost atoms alone moved the mean by at most about 0.25 eV.", "bulk_HSE06_and_r2SCAN_edges_seconds_on_16_CPUs": 37, "crystals": ["Li₃PO₄ is indexed in Pmn21, with a = 6.056 Å, b = 5.193 Å, c = 4.814 Å, as DFT relaxed it. It started from the Crystallography Open Database's entry 9012500, which PET-MAD relaxed first."], "structure_relaxed_by_PET_MAD": {"cell_angstrom": [[-7.978, 4.814, 0.0], [-7.978, -4.814, 0.0], [0.0, 0.0, 33.401]], "elements": ["Li", "Li", "O", "O", "Li", "Li", "O", "O", "Li", "Li", "O", "O", "P", "P", "O", "O", "O", "O", "P", "P", "O", "O", "Li", "Li", "O", "O", "Li", "Li", "O", "O", "Li", "Li", "Li", "Li", "O", "O", "Li", "Li", "O", "O", "Li", "Li", "O", "O", "P", "P", "O", "O", "O", "O", "P", "P", "O", "O", "Li", "Li", "O", "O", "Li", "Li", "O", "O", "Li", "Li", "Li", "Li", "O", "O", "Li", "Li", "O", "O", "Li", "Li", "O", "O", "P", "P", "O", "O", "O", "O", "P", "P", "O", "O", "Li", "Li", "O", "O", "Li", "Li", "O", "O", "Li", "Li", "Pb", "Pb", "Pb", "Pb", "Pb", "Pb", "Pb", "Pb", "Pb", "Pb", "Pb", "Pb", "Pb", "Pb", "Pb", "Pb", "Pb", "Pb", "Pb", "Pb", "Pb", "Pb", "Pb", "Pb", "Pb", "Pb", "Pb", "Pb"], "positions_angstrom": [[-8.407, -2.452, 5.5], [-8.407, 2.362, 5.5], [-8.675, -4.318, 5.542], [-8.675, 0.496, 5.542], [-14.866, -0.051, 5.764], [-6.888, -0.051, 5.764], [-6.638, 2.904, 5.896], [-6.638, -1.911, 5.896], [-11.325, -2.441, 6.387], [-11.325, 2.373, 6.387], [-3.081, 0.528, 6.429], [-11.059, 0.528, 6.429], [-9.641, -0.01, 6.629], [-1.663, -0.01, 6.629], [-9.677, -1.566, 6.589], [-9.677, 3.248, 6.589], [-6.134, 0.833, 7.226], [-14.112, 0.833, 7.226], [-6.155, 2.376, 7.259], [-6.155, -2.438, 7.259], [-12.704, -1.925, 7.559], [-4.726, -1.925, 7.559], [-12.446, 0.008, 7.633], [-4.468, 0.008, 7.633], [-1.143, 0.432, 8.03], [-9.121, 0.432, 8.03], [-9.005, -2.399, 8.252], [-9.005, 2.416, 8.252], [-7.118, 2.849, 8.376], [-7.118, -1.965, 8.376], [-15.261, 0.006, 8.583], [-7.283, 0.006, 8.583], [-11.905, -2.409, 9.32], [-11.905, 2.405, 9.32], [-4.097, 0.448, 9.508], [-12.075, 0.448, 9.508], [-10.184, -0.006, 9.596], [-2.206, -0.006, 9.596], [-10.039, -1.944, 9.834], [-10.039, 2.87, 9.834], [-6.733, 2.399, 10.225], [-6.733, -2.415, 10.225], [-6.485, 0.468, 10.342], [-14.463, 0.468, 10.342], [-13.03, -0.046, 10.616], [-5.052, -0.046, 10.616], [-13.049, -1.589, 10.638], [-5.071, -1.589, 10.638], [-1.553, 0.818, 11.188], [-9.533, 0.819, 11.189], [-9.553, -2.455, 11.211], [-9.554, 2.36, 11.211], [-8.121, -1.939, 11.492], [-8.123, 2.875, 11.493], [-15.848, -0.01, 11.602], [-7.873, -0.009, 11.598], [-4.568, 0.46, 12.0], [-12.547, 0.462, 12.0], [-4.417, 2.398, 12.225], [-4.418, -2.414, 12.228], [-10.508, -1.965, 12.323], [-10.51, 2.851, 12.324], [-10.678, -0.008, 12.502], [-2.698, -0.004, 12.502], [-7.323, 2.412, 13.241], [-7.326, -2.402, 13.238], [-7.492, 0.44, 13.452], [-7.486, -4.37, 13.459], [-13.574, 0.005, 13.574], [-5.599, 0.01, 13.568], [-5.479, 2.84, 13.798], [-5.483, -1.974, 13.814], [-10.139, -2.4, 14.195], [-10.134, 2.408, 14.19], [-1.903, 0.477, 14.278], [-9.887, 0.47, 14.273], [-8.454, -0.036, 14.565], [-0.473, -0.033, 14.571], [-8.468, -1.58, 14.6], [-8.471, 3.238, 14.603], [-4.923, 0.833, 15.224], [-12.912, 0.839, 15.251], [-4.962, 2.388, 15.194], [-4.957, -2.423, 15.204], [-11.528, -1.882, 15.417], [-3.542, -1.889, 15.423], [-11.25, -0.035, 15.479], [-3.272, -0.038, 15.461], [-7.973, 0.494, 15.93], [-7.965, -4.322, 15.939], [-7.744, 2.356, 16.076], [-7.737, -2.458, 16.072], [-5.938, 2.882, 16.283], [-5.926, -1.903, 16.299], [-14.174, -0.064, 16.342], [-6.202, -0.015, 16.326], [-13.652, 3.016, 19.161], [-10.266, 2.419, 19.268], [-14.805, 6.508, 19.356], [-11.408, 5.841, 19.299], [-16.0, 0.326, 19.288], [-20.492, 4.451, 19.34], [-17.074, 3.771, 19.31], [-15.177, 4.466, 22.008], [-11.762, 3.823, 21.978], [-8.361, 3.136, 22.028], [-12.905, 7.258, 22.007], [-17.466, 1.764, 21.997], [-14.049, 1.071, 22.013], [-18.591, 5.234, 21.991], [-16.63, 6.035, 25.041], [-13.211, 5.347, 25.041], [-9.792, 4.66, 25.041], [-6.373, 3.972, 25.041], [-18.91, 3.284, 25.041], [-15.49, 2.596, 25.041], [-12.071, 1.909, 25.041], [-13.591, 3.284, 27.901], [-10.172, 2.596, 27.901], [-14.731, 6.723, 27.901], [-11.312, 6.035, 27.901], [-15.87, 0.533, 27.901], [-20.429, 4.66, 27.901], [-17.01, 3.972, 27.901]]}, "structure_relaxed_by_DFT": {"cell_angstrom": [[-7.978, 4.814, 0.0], [-7.978, -4.814, 0.0], [0.0, 0.0, 33.401]], "elements": ["Li", "Li", "O", "O", "Li", "Li", "O", "O", "Li", "Li", "O", "O", "P", "P", "O", "O", "O", "O", "P", "P", "O", "O", "Li", "Li", "O", "O", "Li", "Li", "O", "O", "Li", "Li", "Li", "Li", "O", "O", "Li", "Li", "O", "O", "Li", "Li", "O", "O", "P", "P", "O", "O", "O", "O", "P", "P", "O", "O", "Li", "Li", "O", "O", "Li", "Li", "O", "O", "Li", "Li", "Li", "Li", "O", "O", "Li", "Li", "O", "O", "Li", "Li", "O", "O", "P", "P", "O", "O", "O", "O", "P", "P", "O", "O", "Li", "Li", "O", "O", "Li", "Li", "O", "O", "Li", "Li", "Pb", "Pb", "Pb", "Pb", "Pb", "Pb", "Pb", "Pb", "Pb", "Pb", "Pb", "Pb", "Pb", "Pb", "Pb", "Pb", "Pb", "Pb", "Pb", "Pb", "Pb", "Pb", "Pb", "Pb", "Pb", "Pb", "Pb", "Pb"], "positions_angstrom": [[-8.407, -2.452, 5.5], [-8.407, 2.362, 5.5], [-8.675, -4.318, 5.542], [-8.675, 0.496, 5.542], [-14.866, -0.051, 5.764], [-6.888, -0.051, 5.764], [-6.638, 2.904, 5.896], [-6.638, -1.911, 5.896], [-11.325, -2.441, 6.387], [-11.325, 2.373, 6.387], [-3.081, 0.528, 6.429], [-11.059, 0.528, 6.429], [-9.641, -0.01, 6.629], [-1.663, -0.01, 6.629], [-9.677, -1.566, 6.589], [-9.677, 3.248, 6.589], [-6.134, 0.833, 7.226], [-14.112, 0.833, 7.226], [-6.155, 2.376, 7.259], [-6.155, -2.438, 7.259], [-12.704, -1.925, 7.559], [-4.726, -1.925, 7.559], [-12.446, 0.008, 7.633], [-4.468, 0.008, 7.633], [-1.143, 0.432, 8.03], [-9.121, 0.432, 8.03], [-9.005, -2.399, 8.252], [-9.005, 2.416, 8.252], [-7.118, 2.849, 8.376], [-7.118, -1.965, 8.376], [-15.261, 0.006, 8.583], [-7.283, 0.006, 8.583], [-11.905, -2.409, 9.32], [-11.905, 2.405, 9.32], [-4.097, 0.448, 9.508], [-12.075, 0.448, 9.508], [-10.184, -0.006, 9.596], [-2.206, -0.006, 9.596], [-10.039, -1.944, 9.834], [-10.039, 2.87, 9.834], [-6.733, 2.399, 10.225], [-6.733, -2.415, 10.225], [-6.485, 0.468, 10.342], [-14.463, 0.468, 10.342], [-13.03, -0.046, 10.616], [-5.052, -0.046, 10.616], [-13.049, -1.589, 10.638], [-5.071, -1.589, 10.638], [-1.552, 0.817, 11.187], [-9.532, 0.817, 11.188], [-9.552, -2.454, 11.213], [-9.553, 2.36, 11.213], [-8.12, -1.938, 11.49], [-8.121, 2.875, 11.49], [-15.846, -0.008, 11.611], [-7.87, -0.008, 11.611], [-4.566, 0.462, 11.997], [-12.545, 0.465, 11.997], [-4.416, 2.402, 12.234], [-4.418, -2.41, 12.238], [-10.505, -1.963, 12.324], [-10.506, 2.852, 12.325], [-10.675, -0.003, 12.517], [-2.695, 0.0, 12.518], [-7.319, 2.41, 13.253], [-7.32, -2.403, 13.257], [-7.485, 0.441, 13.454], [-7.481, -4.371, 13.453], [-13.566, 0.008, 13.588], [-5.592, 0.009, 13.583], [-5.472, 2.845, 13.794], [-5.472, -1.968, 13.816], [-10.13, -2.396, 14.208], [-10.128, 2.415, 14.208], [-1.893, 0.484, 14.281], [-9.876, 0.478, 14.28], [-8.443, -0.029, 14.578], [-0.461, -0.027, 14.576], [-8.46, -1.575, 14.617], [-8.462, 3.242, 14.612], [-4.912, 0.842, 15.228], [-12.898, 0.848, 15.256], [-4.956, 2.399, 15.194], [-4.949, -2.411, 15.212], [-11.518, -1.872, 15.411], [-3.532, -1.874, 15.427], [-11.239, -0.028, 15.498], [-3.258, -0.023, 15.49], [-7.956, 0.508, 15.936], [-7.946, -4.306, 15.934], [-7.746, 2.376, 16.115], [-7.744, -2.436, 16.125], [-5.93, 2.899, 16.278], [-5.919, -1.891, 16.302], [-14.156, -0.04, 16.374], [-6.18, 0.004, 16.364], [-13.616, 3.005, 19.216], [-10.234, 2.446, 19.28], [-14.767, 6.508, 19.389], [-11.387, 5.83, 19.288], [-15.952, 0.342, 19.34], [-20.455, 4.501, 19.349], [-17.033, 3.789, 19.303], [-15.17, 4.5, 22.052], [-11.751, 3.875, 22.026], [-8.343, 3.18, 22.054], [-12.886, 7.277, 22.028], [-17.453, 1.819, 22.009], [-14.011, 1.118, 22.066], [-18.585, 5.272, 22.015], [-16.657, 6.002, 24.907], [-13.238, 5.314, 24.907], [-9.819, 4.627, 24.907], [-6.4, 3.939, 24.907], [-18.937, 3.251, 24.907], [-15.518, 2.564, 24.907], [-12.098, 1.876, 24.907], [-13.618, 3.251, 27.767], [-10.199, 2.564, 27.767], [-14.758, 6.69, 27.767], [-11.339, 6.002, 27.767], [-15.898, 0.5, 27.767], [-20.456, 4.627, 27.767], [-17.037, 3.939, 27.767]]}, "run_times": ["search of a film's placings with PET-MAD (124 atoms): 60 s on 16 vCPUs (AMD EPYC).", "r²SCAN+rVV10 relaxation of a slab, 5 runs (28 to 124 atoms): 32 to 258 s each on 16 vCPUs (AMD EPYC).", "r²SCAN+rVV10 levels of a slab (124 atoms): 59 s on 16 vCPUs (AMD EPYC)."]}